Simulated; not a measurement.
{"formula": "Zr2CoPdZn", "space_group": "P2_1/m", "property": "plasma frequency and Fermi velocity", "method": {"name": "r²SCAN", "program": "The DFT code and BoltzTraP2 26.3.1", "known_error": "In our tests on 28 metals, its plasma frequencies missed the measured ones by 13% in the median and were mostly too high, most of all in the magnets Fe and FeSn, at 1.7 and 2.6 times the measured."}, "notes": ["BoltzTraP2 interpolated the bands from 3510 irreducible k-points. The sums over the Fermi surface are at 300 K, without spin–orbit coupling. The plasma frequency is Drude's, unscreened. All electrons are taken to have one mean free path λ, which isn't calculated. Correlations that make electrons heavier are left out.", "These are the figures of the magnetic order that is given, and can change much with that order.", "The remaining notes are on the crystal's structure and ground state.", "r²SCAN puts the magnetic metals Cr, Fe and Co too low in energy beside many of their compounds, so one that has been made can seem unstable, most of all where that element is among its competing phases."], "caution": "The crystal's structure or ground state is in some doubt; see the notes after the results.", "values": {"plasma_frequency_eV": 2.51, "rms_fermi_velocity_1e5_m_per_s": 2.71, "resistivity_times_mean_free_path_1e-16_ohm_m2": 22.8, "lowest_plasma_frequency_eV": 1.82, "highest_plasma_frequency_eV": 3.29, "resistivity_times_mean_free_path_along_best_axis_1e-16_ohm_m2": 14.2, "resistivity_times_mean_free_path_along_worst_axis_1e-16_ohm_m2": 39.6}, "structure": {"cell": {"a": 6.301, "b": 4.021, "c": 7.112, "beta": 109.89}, "sites": [["Zr", "2e", 0.0291, 0.25, 0.2156], ["Zr", "2e", 0.6432, 0.25, 0.388], ["Co", "2e", 0.091, 0.25, 0.6049], ["Pd", "2e", 0.6799, 0.25, 0.8036], ["Zn", "2e", 0.3459, 0.25, 0.949]], "relaxed_in": "r²SCAN", "starting_structure": "a calculated one from the Alexandria database"}, "ground_state": {"method": "r²SCAN", "program": "dft", "energy_above_hull_meV_per_atom": 69, "magnetic_order": "antiferromagnetic", "kind_of_order_is_decided_in_this_method": false}, "notes_on_the_results": {"notes": ["The plasma frequency is 3.29 eV along b, 2.18 at 2° from a and 1.82 at 2° from the normal to the ab plane, with a root mean square of 2.51. On their own k-mesh, these sums have 0.55 states per eV and atom at the Fermi level.", "The resistivity times λ is 14.2 × 10⁻¹⁶ Ω m² along b, 27.7 along a and 39.6 normal to the ab plane, with a harmonic mean of 22.8.", "The remaining notes are on the crystal's structure and ground state.", "The magnetic order is undecided, since the lowest states are too close to rank with confidence. DFT often gives a metal weak moments that the real one lacks, so this one's may not be real."]}, "run_times": {"this_property": ["r²SCAN single point with band energies, 22 runs (20 atoms, 280 k-points, spin-polarised): from 62 s (bands at 64 k-points) to 3.4 min (bands at 316 k-points) on 16 vCPUs (AMD EPYC), summing to 59 min.", "BoltzTraP2, band interpolation and Boltzmann transport, 4 runs (20 atoms, 26 bands): from 5 s (64 irreducible k-points) to 10 s (1,266 irreducible k-points) on 4 vCPUs (Intel Xeon), summing to 25 s.", "BoltzTraP2, band interpolation and Boltzmann transport (20 atoms, 26 bands, 3,510 irreducible k-points): 43 s on 32 vCPUs (AMD EPYC).", "Together these used 16 vCPU-hours."]}}